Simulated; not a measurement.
{"formula": "Cs2Sn2O3", "space_group": "Pnma", "property": "lattice thermal conductivity", "of": {"temperature_K": 600}, "method": {"name": "the phonons' Boltzmann equation with three-phonon, four-phonon and isotope scattering, and wave-like tunnelling between branches, on forces from r²SCAN+rVV10", "program": "The DFT code, phono3py 4.13 and FourPhonon 1.3, with our own scripts for the force constants", "known_error": "In our tests near 300 K, some in PBEsol, crystals that were too anharmonic for this method or had imaginary modes came out at 0.3 to 4 times the measured value."}, "notes": ["An element's sites are numbered in the order in which the structure lists them.", "Wavevectors q are in the reciprocal axes of the conventional cell.", "The values leave out spin–orbit coupling.", "The remaining notes are on the crystal's structure and ground state.", "The gap in r²SCAN+rVV10 is typically 20 to 30% too narrow, by our tests."], "caution": "Some of these results are doubtful; see the notes after them.", "values": {"conductivity_W_per_m_K": null}, "structure": {"cell": {"a": 13.623, "b": 6.087, "c": 8.839}, "sites": [["Cs", "4c", 0.0934, 0.25, 0.1662], ["Cs", "4c", 0.3701, 0.25, 0.9693], ["Sn", "4c", 0.1318, 0.25, 0.7221], ["Sn", "4c", 0.303, 0.25, 0.4226], ["O", "4c", 0.1587, 0.25, 0.4944], ["O", "8d", 0.2264, 0.5026, 0.7691]], "relaxed_in": "r²SCAN+rVV10", "starting_structure": "a measured one from the Crystallography Open Database"}, "ground_state": {"method": "r²SCAN+rVV10", "program": "dft", "energy_above_hull_meV_per_atom": 0, "magnetic_order": "none"}, "notes_on_the_results": {"notes": ["The conductivity isn't settled, since in displacements as large as thermal motion's at 600 K the cubic forces are 30.3% of the harmonic ones, and we trust force constants of the lattice at rest only up to 30%. The fitted force constants give no imaginary phonon.", "Its phonons' widths are on average 9.2% of their frequencies, where we trust this perturbation theory only up to 8%. The solution itself came to 0.66 W/(m K), as a mean over directions. That and the figures below may be far off, and count as no values. In our tests, crystals that were too anharmonic mostly came out at 0.4 to 0.9 times their measured conductivities, but CuI at 4 times. The force constants were fitted to the forces in 50 randomly displaced supercells, with Born charges found by perturbation theory with r²SCAN.", "By direction, the solution came to 0.25 W/(m K) along a, 1.13 along b and 0.59 along c.", "The heat capacity is 1.52 MJ/(m³ K). In displacements as large as classical thermal motion's, the cubic forces are 30% of the harmonic ones. The strongest bonds set that figure, which says little of a loosely held atom. Over all the modes, most of which carry little heat, the phonons' widths are on average 9.2% of their frequencies. Four-phonon collisions make 17% of the scattering of those that carry the heat.", "Half of the heat is carried by phonons below 28 cm⁻¹, and nine tenths below 232, in a spectrum that reaches 647 and whose widest gap runs from 278 to 364. Half is carried by free paths of over 8.9 nm, in modes that hold 1.1% of the heat capacity. Half is carried by phonons that are faster than 1.5 km/s, and half by those that live longer than 6.4 ps. These medians follow whichever modes still carry the heat, so more scattering can raise them. Those figures are of the mean over directions. In the worst one, half of the heat is carried by modes that hold 0.31% of the heat capacity, and the carriers' velocities have a median component that way of 0.79 km/s, and their lifetimes a median of 6.2 ps. In the best, those are 0.78%, 1.6 km/s and 5.7 ps.", "By frequency, in steps of 100 cm⁻¹ from zero, the shares of the heat are 83, 5, 4, 1, 2 and 5%, with 1% above 600. By branch, counted from the lowest at each wavevector, the first 6 carry 19, 20, 12, 13, 6 and 3%, and the other 78 together 29%.", "These are the 8 modes with the largest shares of the heat on this mesh of 189 wavevectors, each with its number of equivalent wavevectors, its frequency, speed and lifetime, and their joint share: branch 4 at q = (0, 1/9, 1/7), ×4, 28 cm⁻¹, 3.1 km/s, 8.9 ps, 3.1%; branch 2 at q = (1/3, 0, 1/7), ×4, 13 cm⁻¹, 1.9 km/s, 17 ps, 3.0%; branch 3 at q = (1/3, 1/9, 0), ×4, 23 cm⁻¹, 2.7 km/s, 7.9 ps, 2.8%; branch 4 at q = (1/3, 1/9, 1/7), ×8, 28 cm⁻¹, 2.4 km/s, 7.7 ps, 2.7%; branch 2 at q = (1/3, 1/9, 0), ×4, 16 cm⁻¹, 1.7 km/s, 17 ps, 2.5%; branch 5 at q = (1/3, 1/9, 1/7), ×8, 31 cm⁻¹, 2.2 km/s, 6.4 ps, 2.4%; branch 2 at q = (0, 1/9, 0), ×2, 13 cm⁻¹, 2.1 km/s, 23 ps, 2.4%; branch 4 at q = (1/3, 1/9, 0), ×4, 25 cm⁻¹, 2.9 km/s, 8.7 ps, 2.2%. The modes nearest Γ also stand for the longer waves that the mesh misses, so their shares, and those of the lowest frequencies, depend on the mesh. The four-phonon rates are sampled at random, so the lifetime and share of a mode that is scattered mostly that way can be far off.", "It would be 16% higher without four-phonon scattering, the same with one isotope of each element, and 1% lower by relaxation times, which treat every collision as resisting the flow. Tunnelling between modes gives 32% of it, or 0.21 W/(m K), which is left out of the shares of the heat above. Our own correction for the longest sound waves, which phono3py's mesh samples poorly, gives 8% of the conductivity. In grains of 100 nm, whose walls scatter every phonon, it is 0.60 W/(m K), or 91% as much. That includes 0.21 W/(m K) of tunnelling, which was calculated again with the walls' scattering added to the modes' widths. Of the heat in those grains, tunnelling aside, half is carried below 28 cm⁻¹ and nine tenths below 270, and the lowest three branches carry 46%. With tunnelling, the conductivity within such a grain is 0.24 W/(m K) along a, 1.03 along b and 0.53 along c. Tunnelling isn't calculated again for the mean values without four-phonon scattering and with one isotope of each element, but is held at 0.21 W/(m K).", "By the fitted force constants, the lowest optical mode at Γ is 14 cm⁻¹, moving the atoms mostly along b, with 47% of its kinetic energy on Cs (24% on Cs1 and 23% on Cs2) and 44% on Sn (23% on Sn2 and 22% on Sn1); and the lowest mode of the waves that double the cell, at q = (1/2, 0, 0), is 9 cm⁻¹, moving the atoms mostly along b, with 47% of its kinetic energy on Cs (24% on Cs1 and 24% on Cs2) and 44% on Sn (22% on Sn2 and 22% on Sn1). Under 40 cm⁻¹ the fit can be off by tens of cm⁻¹, and can hide a weak instability. A mode can be low because its atoms are heavy, so these shares needn't show which atom is held most loosely.", "At 600 K its phonons are strongly damped. Heat then also shifts their frequencies, which is left out, and can change the value by a third or more.", "A separate calculation of its harmonic spectrum, by frozen waves, found no imaginary mode at its own wavevectors."]}, "run_times": {"this_property": ["Drawing of randomly displaced supercells: 3 s on 4 vCPUs (Intel Xeon).", "r²SCAN+rVV10 single point, 8 runs: from 9 s (112 atoms, 1 k-point) to 55 s (140 atoms, 4 k-points) on 16 vCPUs, summing to 3.5 min.", "r²SCAN+rVV10 single point, 41 runs: from 23 s (84 atoms, 2 k-points) to 5.3 min (112 atoms, 2 k-points) on 4 vCPUs, summing to 61 min.", "r²SCAN+rVV10 single point, 5 runs: from 3 s (112 atoms, 2 k-points) to 4 s (140 atoms, 4 k-points) on one H100 GPU, summing to 17 s.", "r²SCAN DFPT permittivity and Born charges with their ground state (28 atoms, 24 k-points, further k-points of its own for the field's response): 57 s on 16 vCPUs (AMD EPYC).", "phono3py and FourPhonon, phonon Boltzmann transport with three-phonon scattering and randomly sampled four-phonon processes, after a fit of force constants to given forces (28 atoms, 189 three-phonon q-points): 5.2 min on 16 vCPUs (Intel Xeon).", "Together these used 6.6 vCPU-hours and 17 s of an H100."]}}